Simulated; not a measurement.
{"formula": "Hf4Ti2C3Sb3", "space_group": "C2/c", "property": "Bader charges", "method": {"name": "r²SCAN, with Bader's analysis of the density", "program": "our DFT code", "known_error": "In our tests on over 100 crystals, our DFT code's and VASP's mean charges of an element differed by 0.01 e in the median, and by about 0.3 e at most, in perchlorates, where our DFT code's match a calculation with all the electrons."}, "notes": ["A Bader charge is not an oxidation state: in a salt it's usually smaller, and in an alloy it also counts how the atoms share the space.", "Our own script averages the atoms' charges, and gives any maximum of the density on a bond between two like atoms of a non-metal or metalloid to those atoms.", "Electrons between the atoms, as in an electride, count as an atom's unless the density has a maximum there.", "The values leave out spin–orbit coupling."], "values": {"mean_charges_e": {"Hf": 1.7, "Ti": 1.5, "C": -2.22, "Sb": -1.04}, "mean_basin_volumes_Å3": {"Hf": 13.2, "Ti": 10.1, "C": 14.7, "Sb": 27.2}}, "structure": {"cell": {"a": 10.098, "b": 5.822, "c": 13.944, "beta": 103.96}, "sites": [["Hf", "8f", 0.1126, 0.0842, 0.0878], ["Hf", "8f", 0.2212, 0.0829, 0.4122], ["Ti", "8f", 0.0557, 0.4175, 0.9191], ["C", "4c", 0.25, 0.25, 0], ["C", "8f", 0.0821, 0.2537, 0.5], ["Sb", "4e", 0, 0.9013, 0.25], ["Sb", "8f", 0.159, 0.4246, 0.2499]], "relaxed_in": "r²SCAN", "starting_structure": "a calculated one from the Open Quantum Materials Database"}, "ground_state": {"method": "r²SCAN", "program": "our DFT code", "energy_above_hull_meV_per_atom": 40, "magnetic_order": "none"}, "run_times": {"this_property": ["Our DFT code, r²SCAN single point with Bader charges (24 atoms, 243 k-points): 54 s on 16 vCPUs (Intel Xeon)."]}}